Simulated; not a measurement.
{"what": "The passage of one Au atom through monolayer 1H-MoS₂ with two neighbouring S vacancies in the upper face.", "series": ["Metals through monolayer 1H-MoS₂ with two neighbouring S vacancies in the upper face (the metal changes)", "Au through openings in monolayer 1H-MoS₂ (the opening changes)"], "method": "Plane-wave PAW DFT in our DFT code, with a smooth cutoff about 450 eV, Gaussian smearing of 0.01 eV, a dipole correction and a search for lower electronic states at each minimum and top. Structures, and every value that names no other method, are from r²SCAN+rVV10 on Γ alone, at its own lattice constant. The values of HSE06+rVV10, rev-vdW-DF2, RPBE are single points at those structures, and not their own minima or saddles. HSE06's rVV10 has our DFT code's own fitted damping. RPBE has no dispersion. Each value under energies includes the change that r²SCAN+rVV10 gave on a Γ-centred 3×3 k-mesh. The periodic cell is neutral, with one guest, and the sheet free-standing, with no substrate, metal film or field. Energies are static, with no zero-point or thermal terms, and with collinear spin and no spin–orbit coupling.", "search": "The learned potential PET-MAD-S 1.6 proposed the structures: it dropped the atom on up to ten spots of each face (or of one, where they're alike) and put it at 16 random places in the sheet, all within 2.3 Å of the defect's middle, and relaxed 14 ways through, of which 3 had their minima relaxed in DFT. The minima and tops given here were then relaxed in r²SCAN+rVV10, with every atom free and the cell fixed, the tops by a climbing elastic band. The atom was also dropped into the widest channel in r²SCAN+rVV10 itself. The path is the lowest over all those hops, which may be joined through copies by symmetry. Hops that looked far lower than the highest weren't climbed. No path was tried on which the atom stays behind in place of one of the sheet's, so a lower route may exist.", "lab_check": "The barriers are unchecked, as we found no measured one for a metal's passage through a known opening. Against related measurements, mostly on supported sheets or bulk crystals, r²SCAN+rVV10 missed two of our marks. Taking a top under the free atom's energy plus 0.3 eV as passable, it gave 4 of 5 reported outcomes (3 of them inferred with DFT's help), but not the only one that was blocked, Au at bilayer silica. For K on graphene it gave a binding 46% (0.46 eV) stronger, and a height just over 7% lower, than those on graphite, against marks of 25% and 7%. It met our marks on 6 bond lengths in graphene's holes (1.2% off on average; 4 are EXAFS fits of N-doped carbon powders) and on adatoms' sites and magnetism (5 of 6 right, but not Co's site).", "known_errors": "The search can miss a lower path or minimum. A second one, with other random starts and twice the effort, moved 5 of 58 random cases' barriers by over 0.1 eV: one down by 0.4 eV (53%), and four up by 8 to 14%. Another learned potential led DFT to a barrier over 0.1 eV lower in 2 of 27 (by 4 to 5%), and to such a deeper minimum in 1 of 28 (by 7% of its binding). Cells about twice as large moved 10 barriers by 0.05 eV on average (1.5% of their mean, but 45% of the smallest), and their binding energies by up to 7%, though the cases that depend most on the k-mesh weren't among them. In 4 cases VASP, on the same structures, differed by up to 0.02 eV in the barrier (at most 8%) and up to 0.13 eV in the binding energy (29% of that one).", "definitions": "A minimum counts if the guest has pulled none of the sheet's atoms from its place and lies within 3.1 Å of the defect's axis, or else only where no other was found. A landing is the lowest such one that an atom dropped from that side relaxed into, which can lie within the sheet, or at which the proposed paths stopped at over 2.1 Å from the middle on that side, if the way from there has the same top. A barrier is the path's top over that landing, so it leaves out the energy to get away again afterwards. The binding energy is the free atom's and the empty sheet's, less that of the deepest minimum that counts, which needn't lie on the path. A height is over the sheet's middle plane, as that lies about the atom. The solid metal is fcc Au.", "empty_sheet": {"cell": "Mo27S52", "unstrained_lattice_constant_A": 3.172, "faces_are_alike": false, "widest_straight_channel_radius_to_the_nuclei_A": 1.65, "cell_moment_muB": {"r²SCAN+rVV10": 0.0, "HSE06+rVV10": 0.0, "rev-vdW-DF2": 0.0, "RPBE": 0.0}, "highest_filled_and_lowest_empty_level_from_the_upper_vacuum_eV": {"r²SCAN+rVV10": [-6.02, -4.98], "HSE06+rVV10": [-6.29, -4.82]}, "about": "This is the lowest form that was found from starts near the plain cut. One whose atoms have hopped to other sites could be lower.", "largest_move_as_the_opening_relaxed_A": 0.29}, "free_atom_moment_muB": {"r²SCAN+rVV10": 1.0, "HSE06+rVV10": 1.0, "rev-vdW-DF2": 1.0, "RPBE": 1.0}, "energies": {"barrier_from_above_eV": {"r²SCAN+rVV10": 5.07, "HSE06+rVV10": 5.16, "rev-vdW-DF2": 5.01, "RPBE": 5.01}, "barrier_from_below_eV": {"r²SCAN+rVV10": 2.95, "HSE06+rVV10": 2.94, "rev-vdW-DF2": 3.05, "RPBE": 3.42}, "binding_energy_eV": {"r²SCAN+rVV10": 3.35, "HSE06+rVV10": 3.34, "rev-vdW-DF2": 3.02, "RPBE": 2.02}, "top_over_the_free_atom_eV": {"r²SCAN+rVV10": 1.72, "HSE06+rVV10": 1.83, "rev-vdW-DF2": 1.99, "RPBE": 2.99}, "deepest_minimum_over_the_solid_metal_eV": {"r²SCAN+rVV10": 0.47}, "top_over_the_solid_metal_eV": {"r²SCAN+rVV10": 5.54}, "deepest_minimum_over_an_adatom_on_the_perfect_sheet_eV": {"r²SCAN+rVV10": -2.31, "HSE06+rVV10": -2.54, "rev-vdW-DF2": -2.12, "RPBE": -1.69}, "top_over_an_adatom_on_the_perfect_sheet_eV": {"r²SCAN+rVV10": 2.76, "HSE06+rVV10": 2.63, "rev-vdW-DF2": 2.89, "RPBE": 3.32}}, "agreement": {"barrier_from_above": "The 4 functionals span 0.15 eV (3% of r²SCAN+rVV10's value), and agree on the sign.", "binding_energy": "The 4 functionals span 1.33 eV (40% of r²SCAN+rVV10's value), and agree on the sign.", "top_over_the_free_atom": "The 4 functionals span 1.27 eV (74% of r²SCAN+rVV10's value), and agree on the sign."}, "rates": {"about": "log₁₀ of the passages a second of an atom at the upper landing, by Arrhenius's law with an assumed, and not calculated, attempt frequency of 10¹³ per second. It leaves out getting away on the far side, and the atom's leaving by easier ways.", "at_100_C": {"r²SCAN+rVV10": -55.5, "HSE06+rVV10": -56.7, "rev-vdW-DF2": -54.7, "RPBE": -54.7, "spread_in_decades": 2.0}, "at_400_C": {"r²SCAN+rVV10": -25.0, "HSE06+rVV10": -25.6, "rev-vdW-DF2": -24.5, "RPBE": -24.5, "spread_in_decades": 1.1}}, "landing_from_above": {"height_A": 1.94, "nearest_neighbours_A": {"Mo": [2.7, 2.74, 2.74]}, "guest_hirshfeld_moment_muB": 0.06, "guest_bader_charge_e": -0.23, "largest_move_of_a_sheet_atom_A": 0.18, "cell_moment_muB": {"r²SCAN+rVV10": 1.0, "HSE06+rVV10": 1.0, "rev-vdW-DF2": 1.0, "RPBE": 1.0}, "highest_filled_and_lowest_empty_level_from_the_upper_vacuum_eV": {"r²SCAN+rVV10": [-5.19, -4.8], "HSE06+rVV10": [-5.52, -4.66]}}, "landing_from_below": {"height_A": -3.71, "nearest_neighbours_A": {"S": [2.24]}, "guest_hirshfeld_moment_muB": 0.04, "guest_bader_charge_e": 0.11, "largest_move_of_a_sheet_atom_A": 0.2, "cell_moment_muB": {"r²SCAN+rVV10": 1.0, "HSE06+rVV10": 1.0, "rev-vdW-DF2": 1.0, "RPBE": 1.0}, "highest_filled_and_lowest_empty_level_from_the_upper_vacuum_eV": {"r²SCAN+rVV10": [-5.4, -5.0], "HSE06+rVV10": [-5.7, -4.86]}}, "top_of_the_path": {"height_A": -1.48, "nearest_neighbours_A": {"S": [2.22, 2.38, 2.56], "Mo": [2.57, 2.76]}, "guest_hirshfeld_moment_muB": 0.03, "guest_bader_charge_e": -0.11, "sheet_bonds_opened": ["Mo–S from 2.35 to 4.60 Å"], "largest_move_of_a_sheet_atom_A": 1.19, "cell_moment_muB": {"r²SCAN+rVV10": 1.0, "HSE06+rVV10": 1.0, "rev-vdW-DF2": 1.0, "RPBE": 1.0}, "highest_filled_and_lowest_empty_level_from_the_upper_vacuum_eV": {"r²SCAN+rVV10": [-5.51, -5.13], "HSE06+rVV10": [-5.8, -5.0]}, "energy_of_bending_the_sheet_alone_eV": 5.42}, "path": {"about": "From above to below, in r²SCAN+rVV10, without the finer mesh. Energies count from the landing from above, and the images' include the smearing's entropy.", "steps": [{"minimum_eV": 0.0, "height_A": 1.94, "nearest_neighbours_A": {"Mo": [2.7, 2.74, 2.74]}}, {"hop": "climbed", "top_eV": 5.04, "images_height_A": [1.94, 1.68, 0.83, -0.51, -1.48, -2.32, -2.92, -3.58, -3.71], "images_eV": [0.0, 2.83, 4.12, 4.86, 5.04, 4.21, 3.08, 2.26, 2.12], "images_cell_moment_muB": [1.0, 1.0, 1.0, 1.0, 1.0, 1.0, 1.0, 1.0, 1.0]}, {"minimum_eV": 2.12, "height_A": -3.71, "nearest_neighbours_A": {"S": [2.24]}}], "crosses_this_far_from_the_axis_A": 0.8, "higher_paths_tops_eV": [5.12]}, "structures": {"about": "Cartesian positions in Å, from r²SCAN+rVV10, of the guest and of 24 of the sheet's atoms about its way.", "cell": [[14.276, 8.242, 0.0], [-14.276, 8.242, 0.0], [0.0, 0.0, 17.0]], "empty": ["Mo 2.29 -0.49 -0.14", "S 3.82 -1.36 1.50", "S 3.97 -1.36 -1.61", "S -3.85 1.38 1.53", "S -3.96 1.39 -1.58", "Mo -0.72 -0.41 -0.17", "S 0.77 -1.40 -1.71", "Mo -2.32 2.27 -0.09", "S -0.82 1.36 -1.71", "S -2.33 4.05 1.52", "S -2.41 4.12 -1.60", "Mo 0.72 2.22 -0.14", "S 2.13 1.23 1.49", "S 2.38 1.37 -1.64", "S 0.73 3.99 1.50", "S 0.81 4.11 -1.61", "Mo 3.91 2.26 0.03", "Mo -2.32 -3.16 -0.01", "S -0.73 -4.03 1.53", "S -0.78 -4.13 -1.58", "Mo 0.80 -3.15 -0.09", "Mo -3.89 -0.43 -0.01", "S -2.17 -1.25 1.49", "S -2.34 -1.35 -1.62"], "landing_from_above": ["Au -0.73 1.23 1.91", "Mo 2.32 -0.44 -0.13", "S 3.84 -1.35 1.50", "S 3.96 -1.36 -1.61", "S -3.93 1.36 1.57", "S -3.97 1.39 -1.55", "Mo -0.76 -0.56 -0.11", "S 0.79 -1.38 -1.69", "Mo -2.39 2.27 -0.01", "S -0.79 1.34 -1.55", "S -2.36 4.08 1.56", "S -2.39 4.10 -1.55", "Mo 0.84 2.26 -0.08", "S 2.30 1.29 1.53", "S 2.41 1.39 -1.64", "S 0.79 4.05 1.53", "S 0.81 4.12 -1.58", "Mo 3.96 2.28 0.00", "Mo -2.36 -3.19 -0.02", "S -0.75 -4.04 1.53", "S -0.78 -4.13 -1.59", "Mo 0.77 -3.14 -0.09", "Mo -3.92 -0.45 0.01", "S -2.26 -1.37 1.54", "S -2.37 -1.37 -1.62"], "landing_from_below": ["Au -0.77 1.43 -3.74", "Mo 2.31 -0.45 -0.17", "S 3.82 -1.35 1.48", "S 3.98 -1.37 -1.62", "S -3.88 1.37 1.55", "S -3.98 1.39 -1.58", "Mo -0.75 -0.53 -0.14", "S 0.78 -1.40 -1.71", "Mo -2.38 2.28 -0.07", "S -0.80 1.34 -1.50", "S -2.34 4.05 1.53", "S -2.41 4.12 -1.59", "Mo 0.82 2.26 -0.14", "S 2.21 1.26 1.50", "S 2.42 1.39 -1.66", "S 0.76 4.01 1.50", "S 0.81 4.14 -1.61", "Mo 3.94 2.27 0.01", "Mo -2.34 -3.18 -0.02", "S -0.74 -4.03 1.53", "S -0.78 -4.14 -1.58", "Mo 0.78 -3.15 -0.09", "Mo -3.90 -0.43 -0.01", "S -2.21 -1.30 1.53", "S -2.35 -1.37 -1.63"], "top_of_the_path": ["Au -0.45 0.28 -1.65", "Mo 2.29 -0.50 -0.30", "S 3.73 -1.34 1.41", "S 4.03 -1.41 -1.67", "S -3.68 1.47 1.42", "S -3.96 1.33 -1.62", "Mo -0.42 -1.30 0.38", "S 0.91 -1.68 -1.82", "Mo -2.27 2.47 -0.37", "S -0.89 2.31 -2.43", "S -2.28 4.07 1.39", "S -2.51 4.38 -1.70", "Mo 0.67 2.50 -0.48", "S 1.94 1.28 1.25", "S 2.42 1.43 -1.79", "S 0.69 4.03 1.34", "S 0.89 4.43 -1.76", "Mo 3.87 2.27 -0.05", "Mo -2.43 -3.31 0.14", "S -0.71 -4.07 1.62", "S -0.88 -4.26 -1.53", "Mo 0.84 -3.36 -0.14", "Mo -3.91 -0.45 0.07", "S -2.33 -1.39 1.75", "S -2.28 -1.48 -1.33"]}, "run_times": ["relaxation with r²SCAN+rVV10 in our DFT code (3 atoms): 6 s on 8 vCPUs (AMD EPYC).", "starting structures, relaxed by the learned potential PET-MAD-S 1.6 (79 atoms): 52 s on 4 vCPUs (AMD EPYC).", "r²SCAN+rVV10 relaxations in our DFT code, with searches for lower electronic states, 26 runs (79 to 80 atoms): 93 to 463 s each on 16 vCPUs (AMD EPYC, Intel Xeon).", "a search for resting places and paths, by the learned potential PET-MAD-S 1.6 (80 atoms): 1,985 s on 8 vCPUs (AMD EPYC).", "r²SCAN+rVV10 climbing elastic band in our DFT code, with a search for lower electronic states at its top, 5 runs (80 atoms): 1,244 to 2,558 s each on 16 vCPUs (AMD EPYC, Intel Xeon).", "single points in our DFT code, with searches for lower electronic states, by r²SCAN+rVV10, rev-vdW-DF2, RPBE, 5 runs (1 to 80 atoms): 32 to 1,572 s each on 16 vCPUs (AMD EPYC).", "HSE06+rVV10 single point in our DFT code, started from r²SCAN+rVV10's, with searches for lower electronic states, 5 runs (1 to 80 atoms): 14 to 70 s each on one H200.", "single points in our DFT code, with searches for lower electronic states, by r²SCAN+rVV10 (79 atoms): 566 s on 16 vCPUs (AMD EPYC).", "r²SCAN+rVV10 relaxation of the solid metal in our DFT code (1 atoms): 7 s on 8 vCPUs (AMD EPYC)."]}